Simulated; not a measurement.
{"formula": "LaPtBi2", "space_group": "P4/nmm", "property": "optical response and colour of a metal", "method": {"name": "r²SCAN+rVV10", "program": "dft", "known_error": "In our tests on 21 metals, its reflectance near 633 nm missed the measured one by 4 percentage points in the median, but by 19 to 28 in copper, TiN and AuAl₂, and in an earlier test by 38 in VN."}, "notes": ["The spectrum is that of independent particles, without local fields or spin–orbit coupling. The free electrons' damping isn't calculated, but taken as 0.1 eV. The transitions between bands are smeared by 0.1 eV, and their lifetimes, which would smooth peaks and dips, are left out.", "A reflectance is a flat surface's at normal incidence, and the colour is that of its mirror reflection in daylight. They and ε are means over polarisations. The film is free-standing and has that mean ε, and the sunlight is AM1.5G. The sphere is far smaller than the wavelength, and a value for a range is a mean over photon energy. The dip is the lowest clear local minimum from 390 to 750 nm, and its place is only rough.", "r²SCAN+rVV10 misplaces the f levels of La, so the transitions from or to them are unreliable.", "The lowest plasmon is taken as the first energy at which ε₁ rises through zero with an ε₂ under 2, or under 5 if that zero is sharp. The strongest peak of energy loss can lie far higher. Over 8 eV ε₁ often grazes zero, so the plasmon can be many eV wide, and another zero could have counted. Its energy hasn't been tested against measurement."], "structure": {"origin_choice": 2, "cell": {"a": 4.713, "c": 9.777}, "sites": [["La", "2c", 0.25, 0.25, 0.2304], ["Pt", "2a", 0.75, 0.25, 0], ["Bi", "2b", 0.75, 0.25, 0.5], ["Bi", "2c", 0.25, 0.25, 0.8429]], "relaxed_in": "r²SCAN+rVV10", "starting_structure": "a calculated one from the Alexandria database"}, "values": {"unscreened_plasma_energy_of_free_electrons_eV": 4.53, "least_unscreened_plasma_energy_over_polarisations_eV": 3.03, "polarisation_of_plasmon_and_onset": "across c", "lowest_plasmon_eV": 12.22, "interband_onset_eV": null, "reflectance_percent": {"450 nm": 45, "550 nm": 53, "633 nm": 56, "650 nm": 56}, "permittivity_at_633_nm": {"ε1": -4.2, "ε2": 13}, "dip_in_reflectance": {"wavelength_nm": 480, "reflectance_percent": 42}, "interband_ε2": {"0.5 eV": 101, "0.75 eV": 53, "1 eV": 24, "1.25 eV": 19, "1.5 eV": 16, "2 eV": 12, "3 eV": 12, "5 eV": 7.9}, "plasmonic_quality_−ε1/ε2_at_633_nm": 0.33, "colour_CIELAB": {"L*": 77, "a*": 4, "b*": 8, "C*": 9}, "sunlight_absorbed_by_an_opaque_piece_percent": 40, "daylight_through_a_10_nm_film_percent": 37, "width_of_hyperbolic_range_eV": 0.0, "absorption_of_a_small_sphere_in_water_um2_per_um3": {"400 to 700 nm": 19, "700 to 1350 nm": 6.3}, "mean_interband_ε2_from_800_to_2500_nm": 38}, "ground_state": {"method": "r²SCAN+rVV10", "program": "dft", "energy_above_hull_meV_per_atom": 78, "magnetic_order": "none"}, "notes_on_the_results": {"notes": ["The free electrons' plasma energy is 4.53 eV (5.1 across c and 3.0 along c). The plasmon is given for light polarised across c, where the crystal conducts best. That polarisation's ε₁ first rises through zero at 2.53 eV, but with an ε₂ of 9.5 that is too damped to count as a plasmon. The lowest zero that is sharp, or has little loss, is the plasmon at 12.22 eV.", "Up to 8 eV, the mean ε₂ of the transitions between bands has a local peak of 13 at 2.8 eV. For light polarised across c, the ε₂ of the transitions between bands is already over 1 at 0.3 eV, the lowest energy that is looked at, so no onset is given. A clear window, in which it stays under 1 just above the plasmon, is looked for only where the plasmon lies under 5 eV.", "At 633 nm, by axis, ε is −10 + 14i across c and 7.3 + 11i along c. Depending on the polarisation, it reflects 66% across c and 38% along c, a contrast of 28 points.", "Between 0.5 and 5 eV, a small sphere of it in water absorbs with its most prominent peak at 2.38 eV, where its cross-section for each volume is 24 μm² per μm³ and ε is −2.8 + 8.2i for the polarisation that absorbs most. By 5 eV that cross-section has risen further, to 64. The sphere's plasmon needs ε₁ near −3.5 and a small ε₂.", "From 2.73 eV to 4.23 eV, ε₁ is negative for one polarisation and positive for another, and that is the widest of several such stretches. But to count as hyperbolic it has to be larger in size than ε₂ in both, and no such range is 0.05 eV wide. Within that stretch it comes nearest at 3.16 eV, where ε is −1.8 + 10i across c and 2.8 + 15i along c."]}, "run_times": {"this_property": ["r²SCAN+rVV10 single point with independent-particle optics (8 atoms, 294 k-points, 147-point k-mesh for the optics, 156 bands, k·p interpolation between the k-points): 2.1 min on 4 vCPUs (Intel Xeon)."]}}